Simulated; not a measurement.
{"fragment": "Rh(CO)2", "formula": "RhC2O2", "covered_by": "Al(CH3)*, 6 in the cell, or 5.9 a nm²", "face": "RhAl(110)", "about": "Part of a network of reactions for the thermal atomic layer deposition of RhAl on itself. The slab was cut from the crystal at rev-vdW-DF2's lattice (a = 2.990 Å), and is 6.4 Å thick, with its lowest 50% of atoms held and Al and Rh outermost. In rev-vdW-DF2 it had the lowest surface energy of 8 endings of 5 low-index faces that aren't polar, each in its smallest cell, at chemical potentials midway between those of the film's equilibria with its two neighbouring solids. In rev-vdW-DF2's tests of this slab with Cl, CO and an adatom, a finer k-mesh than the energies' moved an energy of adsorption by up to 0.04 eV (2.3%), a wider cell (where the site was the same) by 0.009 eV (0.5%), and more held layers by 0.06 eV (3.7%), where the percentages are of those energies' mean size.", "method": "Plane-wave PAW DFT in our DFT code. rev-vdW-DF2 made the structures and vibrations, from starts that learned potentials proposed, and r²SCAN+rVV10, optB88-vdW and RPBE are single points on those structures. optB88-vdW is close kin to rev-vdW-DF2, so their agreement shows little. RPBE has no dispersion, so it binds large fragments too weakly, to the slab and to each other. A star marks what is adsorbed. Energies are electronic, with no zero-point energy unless they say so. PET-MAD ran with D3 dispersion. The slab is Al32Rh32, with its lowest 32 atoms held, in a cell of 1.01 nm² by 25 Å, with a dipole correction. Its k-mesh is 2×2 shifted for structures and 3×3 for energies, which are extrapolated from a Gaussian smearing of 0.2 eV. Each energy had a search for lower electronic states. rev-vdW-DF2's also tested for a magnet, and the other methods have spin only where it found one. In a bond or a structure the slab's atoms are marked (s) and the layer's (l), and z is from the slab's highest atom under the layer alone. Atoms count as bonded within 1.22 times the sum of their covalent radii plus 0.1 Å, and hollows of different stacking aren't told apart. Wavenumbers are with the slab held still, so by the reduced mass the stretch of a bond to one of its atoms is too low, by up to about half where that atom is much the lighter. The layer is held still too, so the stretch of a heavy atom's bond to one of its light atoms can be several times too low. The layer's copies are spectators, and whatever the equation names is added to them. Every structure has that same count, which stay whole on the slab but are arranged anew, and its energy is taken against the layer alone, as its own search arranged it, which needn't be the lowest way. What is added can squeeze the spectators into the rest of a small cell, which can cost more than on a wide face at this coverage. Only a metal atom that is added, bare or in a complex, may bond to spectators, and not if one of its ligands is their like. Any other bond to one counts as another species, and so as another step. Whether such a layer would form, or last at a process's temperature, isn't tested here.", "the_layer_alone_in_rev-vdW-DF2": {"copies_by_their_bonds": {"Al to 2 Al and 2 Rh": 6}}, "known_errors": ["Against 9 binding energies of H, O and small molecules on Ru, Rh and Ir, derived from measurements, the mean absolute error was 0.33 eV (29% of the mean size) in rev-vdW-DF2, 0.49 (43%) in r²SCAN+rVV10, 0.33 (29%) in optB88-vdW and 0.29 (25%) in RPBE. In rev-vdW-DF2, all of them were too strong. RPBE's error is mostly that of NH₃ and two alkanes, which it binds too weakly or not at all. In rev-vdW-DF2, 7 differences between them of over 0.2 eV (0.61 on average) were 25% off, and 100% had the right sign. So rev-vdW-DF2 missed our pass mark (0.2 eV and 25%, with differences under 50% off and 85% right in sign). Trends between faces are barely tested. No measured case had a halogen, a precursor or a large ligand, or was on Mo or a compound.", "In all 26 whole reactions that were checked against tabulated enthalpies (of metal halides, carbonyls and RuO₄), all four methods put the way from the gaseous precursor to the film too far uphill, by a mean 1.6 to 1.9 eV a molecule (47% to 57% of the mean size). Their spread doesn't show this error, and how it's shared among the steps is unknown.", "That check is of clean faces. Among spectators only two values were checked, water's binding among O on Ru and CO's barrier to burning among O on Rh (with 0.44 of a layer, against the measured 0.5), and the mean absolute error was 0.18 eV (20% of the mean size) in rev-vdW-DF2, 0.33 (37%) in r²SCAN+rVV10, 0.18 (21%) in optB88-vdW and 0.27 (30%) in RPBE. These are too few for a pass.", "A lower arrangement may exist. A fragment that is no step's reactant has seldom had such a start.", "Of 161 random states and tops on covered faces, a search twice as long from another seed found one lower by over 0.1 eV for 29 (18%), by 1.12 eV at most, and only a higher one for 25. It found one for 1 of the 2 that had none.", "In 14 random cases with no spin in the narrower cells, VASP's r²SCAN+rVV10 gave the saddles' heights over their two ends within 0.008 eV of this program's on average (1.0% of their mean size), and 0.04 eV at worst."], "search": "The learned potential PET-MAD relaxed 72 starts, and then 32 changes to the lowest. Some were set aside, as it bonded to a spectator (21 starts); it broke up (2 starts). Another learned potential relaxed the lowest again. DFT relaxed 5 of the proposed structures.", "reaction": "Rh(solid) + 2 CH4(g) + 2 H2O(g) → Rh(CO)2* + 6 H2(g)", "its_energy_eV": {"covered": {"rev-vdW-DF2": 2.18, "r²SCAN+rVV10": 2.5, "optB88-vdW": 1.93, "RPBE": 3.35, "range": "1.42 eV, 57% of their mean size (0.57 eV without RPBE)", "signs": "agree"}, "clean": {"rev-vdW-DF2": 2.24, "r²SCAN+rVV10": 2.59, "optB88-vdW": 2.07, "RPBE": 2.83}}, "rise_from_the_clean_face_eV": {"rev-vdW-DF2": -0.05, "r²SCAN+rVV10": -0.09, "optB88-vdW": -0.14, "RPBE": 0.52, "range": "0.66 eV, 330% of their mean size (0.09 eV without RPBE)", "signs": "differ, but only by RPBE's"}, "in_rev-vdW-DF2": {"bonded": "Rh to 2 Al and 2 Rh; Rh to a spectator's Al (×2)", "bonded_on_the_clean_face": "Rh to 2 Al and 2 Rh; C to 1 Rh (×2)", "bonds_to_the_slab_Å": {"Rh1–Al(s)": [2.54, 2.54], "Rh1–Rh(s)": [2.99, 2.99]}, "own_bonds_Å": {"Rh1–C2": 1.89, "C2–O3": 1.16, "Rh1–C4": 1.89, "C4–O5": 1.16}, "bader_charge_e": -1.65, "bader_charges_e": {"Rh1": -1.15, "C2": 0.89, "O3": -1.14, "C4": 0.89, "O5": -1.14}, "work_function_eV": {"the_layer_alone": 3.98, "with_it": 4.56}, "wavenumbers_cm-1": "69 79 80 91 100 149 172 341 363 432 443 463 515 1929 1961", "to_the_nearest_spectators_Å": ["Rh1–Al(l) 2.53", "Rh1–Al(l) 2.53", "O3–H(l) 2.54"], "structure_Å": "Rh1 0.00 0.00 1.94; C2 -1.24 -0.70 3.19; O3 -1.91 -0.95 4.10; C4 1.24 0.69 3.19; O5 1.91 0.95 4.10; Al(s) 0.97 1.24 -0.05; Al(s) -0.97 -1.24 -0.05; Rh(s) 1.70 -1.25 -0.18; Rh(s) -1.70 1.25 -0.18; Al(l) -0.97 2.33 1.94; Al(l) 0.97 -2.33 1.94; H(l) -1.40 -3.44 4.05"}, "run_times": ["a search for a fragment's layers with the learned potential PET-MAD (124 atoms): 4,062 s on 16 vCPUs (AMD EPYC).", "anneals by molecular dynamics, and relaxations with a learned potential, and not DFT (94 atoms): 53 s on one shared H100.", "relaxations with a learned potential, and not DFT, 2 runs (94 to 99 atoms): 1 to 2 s each on one shared H100.", "rev-vdW-DF2 relaxation of a slab in our DFT code, 9 runs (94 to 99 atoms): 95 to 280 s each on 16 vCPUs (AMD EPYC, Intel Xeon).", "rev-vdW-DF2 single point on a slab in our DFT code, with a search for lower electronic states, 4 runs (94 to 99 atoms): 23 to 272 s each on 16 vCPUs (AMD EPYC).", "a search for a fragment's poses with the learned potential PET-MAD (69 atoms): 591 s on 16 vCPUs (Intel Xeon).", "a search for a fragment's poses among spectators with the learned potential PET-MAD (99 atoms): 449 s on 16 vCPUs (Intel Xeon).", "r²SCAN+rVV10 single point on a slab in our DFT code, with a search for lower electronic states, 2 runs (94 to 99 atoms): 119 to 149 s each on 16 vCPUs (AMD EPYC).", "optB88-vdW single point on a slab in our DFT code, with a search for lower electronic states, 2 runs (94 to 99 atoms): 44 to 48 s each on 16 vCPUs (AMD EPYC).", "RPBE single point on a slab in our DFT code, with a search for lower electronic states, 2 runs (94 to 99 atoms): 33 to 44 s each on 16 vCPUs (AMD EPYC).", "rev-vdW-DF2 force constants of an adsorbate by finite differences in our DFT code (99 atoms): 345 s on 16 vCPUs (AMD EPYC)."]}